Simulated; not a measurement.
{"formula": "CsNaSe", "space_group": "P4/nmm", "property": "orbital make-up of the electronic states", "method": {"name": "r²SCAN+rVV10, with Löwdin's projections of the states", "program": "our DFT code", "known_error": "In our tests on 61 crystals, our DFT code and VASP agreed within 0.05 eV on a centre and 1 point on a share nine times in ten, but another choice of orbitals often changes a share by 10 to 60% of itself, and typically moves a centre by 0.1 eV, or by 0.3 for an early metal's d and 0.7 for a metal's p."}, "notes": ["Our DFT code projects the states on free atoms' orbitals, made orthogonal by Löwdin's method, and our own script averages over energy, so counts and shares are approximate.", "A shell's centre is the mean energy of the middle 80% of its filled states, over all its element's atoms, and its marks are the means around their 10% and 90% points. Its count includes its share of the bonds, so a formally empty shell has one too.", "Energies are from the valence-band top, and states are counted down to −17 eV. A shell may have gaps between its marks, so its centre is a mean and needn't be a level. Weight in a distant band can pull a mark far out, and the centre too.", "The shares of the highest filled and the lowest empty state are means over any states that are degenerate with them. Those within 0.3 eV can differ, since a flatter band nearby can outweigh that state.", "The empty d shell of Cs isn't projected on, so the other atoms' shares take in part of that weight.", "These states are calculated without spin–orbit coupling, which would split Cs 5p and Se 4p.", "The remaining notes are on the crystal's structure and ground state.", "The gap in r²SCAN+rVV10 is typically 20 to 30% too narrow, by our tests."], "caution": "Some of these results are doubtful; see the notes after them.", "values": {"filled_shells": {"Cs 5p": {"electrons_per_atom": 5.9, "centre_eV": -8.37, "lower_mark_eV": -8.7, "upper_mark_eV": -8.2}, "Se 4p": {"electrons_per_atom": 5.4, "centre_eV": -0.61, "lower_mark_eV": -1.3, "upper_mark_eV": -0.2}}, "shares_within_0.3_eV_of_the_valence_band_top_percent": {"Se 4p": 95, "the rest": 5}, "shares_within_0.3_eV_of_the_conduction_band_bottom_percent": {"Se 4p": 2, "the rest": 98}, "shares_of_the_highest_filled_state_percent": {"Se 4p": 97, "the rest": 3}, "shares_of_the_lowest_empty_state_percent": {"the rest": 100}}, "structure": {"origin_choice": 2, "cell": {"a": 4.941, "c": 8.062}, "sites": [["Cs", "2c", 0.25, 0.25, 0.3505], ["Na", "2a", 0.75, 0.25, 0], ["Se", "2c", 0.25, 0.25, 0.8045]], "relaxed_in": "r²SCAN+rVV10", "starting_structure": "a measured one from the Crystallography Open Database"}, "ground_state": {"method": "r²SCAN+rVV10", "program": "our DFT code", "energy_above_hull_meV_per_atom": 0, "magnetic_order": "none"}, "notes_on_the_results": {"notes": ["The highest energy at which Cs 5p holds most of the states is −8.06 eV, and the next band begins 6.60 eV above that.", "The rest of the states lies in shells that aren't named, such as most elements' outer s, or in no orbital, as between the atoms. At the conduction-band bottom it is so large that the named shells are a poor description. Most metals' empty p shells aren't projected on, so their neighbours' counts and shares take in part of that weight.", "The remaining notes are on the crystal's structure and ground state.", "Learned potentials relaxed some other structures of this formula and put them higher, and DFT didn't calculate them, so one may still be lower."]}, "run_times": {"this_property": ["Our DFT code, r²SCAN+rVV10 single point with density of states (6 atoms, 75 k-points, 847-point k-mesh for the density of states): 7 s on 16 vCPUs (AMD EPYC)."]}}